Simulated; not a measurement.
{"formula": "AmGeF7", "space_group": "P2_1", "property": "magnetic ground state among collinear orders", "method": {"name": "r²SCAN", "program": "dft", "known_error": "On compounds of Ce, Yb and the actinides in our tests, it told rightly whether a magnet has a net moment or is an antiferromagnet in 29 of 41, and gave moments to 30 of 43 that have no magnetic order."}, "notes": ["The moments are spins alone, and a site's is that within a sphere whose radius is about 0.4 of its atom's shortest bond.", "The values with spin–orbit coupling rest on a further run, with no atom moved and the spins started along c. All the others leave it out.", "Nearly all the compounds of Am from which the hull is built are copies of like elements' compounds, so a missing competing phase is likelier than usual.", "A partly filled 5f shell has several states in r²SCAN, and a calculation can end in one that is up to 0.1 eV per atom above the lowest, with another gap and another ranking of the magnetic orders. In our tests against measurement, r²SCAN bound trivalent americium too weakly, by about 0.8 eV for each Am atom, and tetravalent by 0.4. So it can make americium divalent where it really isn't.", "The moments on americium are the spins alone, without the orbital moment. In trivalent americium, the usual kind, the orbital moment cancels the spin, so americium may really have no moment.", "r²SCAN puts the filled 5f levels of americium too high and the empty ones too low, so the real gap may be much wider than r²SCAN's, as it was by 1.5 to 2 eV in our tests of three dioxides.", "The ground state's two gaps alone don't show whether spin–orbit coupling has inverted the bands.", "With spin–orbit coupling a gap in r²SCAN is usually too narrow, unless the bands are inverted, so it needn't be nearer the real one than the gap without."], "caution": "Some of these results are doubtful; see the notes after them.", "values": {"magnetic_order": "ferromagnetic", "kind_of_order_is_decided_in_this_method": false, "net_moment_μB_per_formula_unit": 6.0, "magnetisation_T": 0.54, "site_moments_μB": {"Am": 5.38}, "with_spin_orbit": {"sizes_of_spin_moments_μB": {"Am": 5.21}, "net_spin_moment_μB_per_formula_unit": 5.84}, "without_it_on_the_same_k_points": {"sizes_of_spin_moments_μB": {"Am": 5.38}, "net_spin_moment_μB_per_formula_unit": 6.0}, "list_of_orders": [{"order": "parallel spins", "energy_meV_per_magnetic_atom": 0}, {"order": "spins opposed in none of the Am–Am pairs at 4.23 Å, all at 6.09 Å and none at 6.34 Å", "energy_meV_per_magnetic_atom": 0.2}, {"order": "spins opposed in none of the Am–Am pairs at 4.23 Å, all at 6.09 Å and all at 6.34 Å", "energy_meV_per_magnetic_atom": 0.3}, {"order": "spins opposed in none of the Am–Am pairs at 4.23 Å, none at 6.09 Å and all at 6.34 Å", "energy_meV_per_magnetic_atom": 0.4}, {"order": "spins opposed in all of the Am–Am pairs at 4.23 Å, none at 6.09 Å and none at 6.34 Å", "energy_meV_per_magnetic_atom": 3.2}]}, "structure": {"cell": {"a": 6.095, "b": 5.398, "c": 8.05, "beta": 102.1}, "sites": [["Am", "2a", 0.1599, 0, 0.1895], ["Ge", "2a", 0.3092, 0.0159, 0.7217], ["F", "2a", 0.0875, 0.6312, 0.0439], ["F", "2a", 0.0956, 0.7839, 0.7147], ["F", "2a", 0.098, 0.256, 0.695], ["F", "2a", 0.2723, 0.0002, 0.4947], ["F", "2a", 0.3495, 0.0349, 0.949], ["F", "2a", 0.4842, 0.754, 0.274], ["F", "2a", 0.4719, 0.2869, 0.2583]], "relaxed_in": "r²SCAN", "starting_structure": "a guess, made by putting other elements into another crystal's structure, with its cell estimated from like compounds, by learned potentials and a fit to DFT's volumes"}, "ground_state": {"method": "r²SCAN", "program": "dft", "energy_above_hull_meV_per_atom": 0}, "notes_on_the_results": {"notes": ["By their coarse meshes of k-points, the list's energies can be several meV off.", "The magnetic order is undecided, since the lowest states are too close to rank with confidence. One of them has opposed spins and no net moment, and the values are for another.", "This is the lowest state found from ten collinear starts. The list's distances and energies, per Am, are from rougher runs with fewer k-points, on the structure relaxed from parallel spins. With the full k-points, and relaxed only where that promised a gain, the best other state lies 0.2 meV per Am higher. In the rougher runs, an opposed order at +3.3 meV per Am has a gap in r²SCAN that is 0.10 eV wider than parallel spins'. The list leaves out further states, from +2.1 up."]}}